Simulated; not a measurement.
{"formula": "GaHfSbO6", "space_group": "P4_2nm", "property": "infrared spectrum", "method": {"name": "r²SCAN, from the harmonic vibrations at Γ and the Born charges", "program": "dft", "known_error": "In our tests of r²SCAN on 200 measured infrared and Raman lines of 41 crystals, half of the frequencies were within 1.6% and nine in ten within 7%, soft ones worst, but no intensity was compared with a measurement."}, "notes": ["By symmetry, the optical modes are 3B1 + 9B2, seen in Raman spectra alone; 8A1 + 14E, seen in both Raman and infrared spectra; and 3A2, seen in neither.", "Only a few kinds of bond are examined in naming a mode's motion, so it may also stretch others.", "The lines are at their harmonic, transverse frequencies. Stability away from Γ wasn't calculated. Intensities are areas, averaged over directions and for a mole of the formula as it's written. A relative one has the largest as 100, and is null where symmetry forbids the line. Brackets give the direction of the field that is absorbed. Only the main shares of the kinetic energy are given.", "The values leave out spin–orbit coupling.", "The remaining notes are on the crystal's structure and ground state.", "The gap in r²SCAN is typically 20 to 30% too narrow, by our tests."], "structure": {"cell": {"a": 4.693, "c": 9.307}, "sites": [["Ga", "2a", 0, 0, 0], ["Hf", "2a", 0, 0, 0.3317], ["Sb", "2a", 0, 0, 0.6669], ["O", "4c", 0.1878, 0.1878, 0.8328], ["O", "4c", 0.1988, 0.1988, 0.5064], ["O", "4c", 0.2002, 0.2002, 0.1621]], "relaxed_in": "r²SCAN", "starting_structure": "a calculated one from the Alexandria database"}, "values": {"infrared_active_lines": 22, "strongest_line_cm-1": 410, "its_intensity_km_per_mol": 2360, "total_intensity_km_per_mol": 8257, "highest_polar_longitudinal_frequency_cm-1": 798, "lines": [{"frequency_cm-1": 78, "symmetry": "E (⊥ c)", "relative_intensity": 0, "raman_active": true, "kinetic_energy": "Hf 78%"}, {"frequency_cm-1": 133, "symmetry": "E (⊥ c)", "relative_intensity": 0, "raman_active": true, "kinetic_energy": "Ga 53%, Sb 38%"}, {"frequency_cm-1": 134, "symmetry": "B1", "relative_intensity": null, "raman_active": true, "kinetic_energy": "O 100%"}, {"frequency_cm-1": 136, "symmetry": "B2", "relative_intensity": null, "raman_active": true, "kinetic_energy": "Hf 61%, Sb 18%, Ga 16%"}, {"frequency_cm-1": 174, "symmetry": "E (⊥ c)", "relative_intensity": 10, "raman_active": true, "kinetic_energy": "Hf 52%, O 24%"}, {"frequency_cm-1": 209, "symmetry": "A2", "relative_intensity": null, "raman_active": false, "kinetic_energy": "O 100%"}, {"frequency_cm-1": 216, "symmetry": "E (⊥ c)", "relative_intensity": 18, "raman_active": true, "kinetic_energy": "Ga 74%"}, {"frequency_cm-1": 228, "symmetry": "B2", "relative_intensity": null, "raman_active": true, "kinetic_energy": "Sb 44%, Hf 30%"}, {"frequency_cm-1": 235, "symmetry": "A1 (∥ c)", "relative_intensity": 6, "raman_active": true, "kinetic_energy": "Hf 60%, Sb 18%"}, {"frequency_cm-1": 248, "symmetry": "E (⊥ c)", "relative_intensity": 6, "raman_active": true, "kinetic_energy": "O 34%, Ga 26%, Sb 21%"}, {"frequency_cm-1": 249, "symmetry": "A2", "relative_intensity": null, "raman_active": false, "kinetic_energy": "O 100%"}, {"frequency_cm-1": 271, "symmetry": "B2", "relative_intensity": null, "raman_active": true, "kinetic_energy": "Ga 63%, Sb 22%"}, {"frequency_cm-1": 277, "symmetry": "E (⊥ c)", "relative_intensity": 53, "raman_active": true, "kinetic_energy": "O 73%, Sb 27%"}, {"frequency_cm-1": 290, "symmetry": "A1 (∥ c)", "relative_intensity": 11, "raman_active": true, "kinetic_energy": "Ga 70%, Sb 24%"}, {"frequency_cm-1": 292, "symmetry": "E (⊥ c)", "relative_intensity": 0, "raman_active": true, "kinetic_energy": "O 83%"}, {"frequency_cm-1": 312, "symmetry": "E (⊥ c)", "relative_intensity": 14, "raman_active": true, "kinetic_energy": "O 63%, Sb 29%"}, {"frequency_cm-1": 340, "symmetry": "B1", "relative_intensity": null, "raman_active": true, "kinetic_energy": "O 100%"}, {"frequency_cm-1": 384, "symmetry": "B1", "relative_intensity": null, "raman_active": true, "kinetic_energy": "O 100%"}, {"frequency_cm-1": 410, "symmetry": "A1 (∥ c)", "relative_intensity": 100, "raman_active": true, "kinetic_energy": "O 70%, Sb 28%"}, {"frequency_cm-1": 414, "symmetry": "A2", "relative_intensity": null, "raman_active": false, "kinetic_energy": "O 100%"}, {"frequency_cm-1": 422, "symmetry": "E (⊥ c)", "relative_intensity": 2, "raman_active": true, "kinetic_energy": "O 98%", "motion": "stretches Ga–O"}, {"frequency_cm-1": 462, "symmetry": "E (⊥ c)", "relative_intensity": 1, "raman_active": true, "kinetic_energy": "O 95%", "motion": "stretches Ga–O"}, {"frequency_cm-1": 509, "symmetry": "B2", "relative_intensity": null, "raman_active": true, "kinetic_energy": "O 95%", "motion": "stretches Ga–O"}, {"frequency_cm-1": 511, "symmetry": "E (⊥ c)", "relative_intensity": 35, "raman_active": true, "kinetic_energy": "O 98%"}, {"frequency_cm-1": 529, "symmetry": "A1 (∥ c)", "relative_intensity": 3, "raman_active": true, "kinetic_energy": "O 97%", "motion": "stretches Ga–O"}, {"frequency_cm-1": 536, "symmetry": "B2", "relative_intensity": null, "raman_active": true, "kinetic_energy": "O 98%", "motion": "stretches Ga–O and Sb–O"}, {"frequency_cm-1": 551, "symmetry": "E (⊥ c)", "relative_intensity": 6, "raman_active": true, "kinetic_energy": "O 98%", "motion": "stretches Sb–O and Ga–O"}, {"frequency_cm-1": 577, "symmetry": "A1 (∥ c)", "relative_intensity": 3, "raman_active": true, "kinetic_energy": "O 100%", "motion": "stretches Sb–O"}, {"frequency_cm-1": 578, "symmetry": "E (⊥ c)", "relative_intensity": 33, "raman_active": true, "kinetic_energy": "O 92%", "motion": "stretches Sb–O"}, {"frequency_cm-1": 617, "symmetry": "E (⊥ c)", "relative_intensity": 48, "raman_active": true, "kinetic_energy": "O 97%", "motion": "stretches Sb–O"}, {"frequency_cm-1": 641, "symmetry": "A1 (∥ c)", "relative_intensity": 0, "raman_active": true, "kinetic_energy": "O 100%"}, {"frequency_cm-1": 656, "symmetry": "B2", "relative_intensity": null, "raman_active": true, "kinetic_energy": "O 91%"}, {"frequency_cm-1": 680, "symmetry": "B2", "relative_intensity": null, "raman_active": true, "kinetic_energy": "O 89%"}, {"frequency_cm-1": 702, "symmetry": "A1 (∥ c)", "relative_intensity": 0, "raman_active": true, "kinetic_energy": "O 99%", "motion": "stretches Sb–O"}, {"frequency_cm-1": 703, "symmetry": "B2", "relative_intensity": null, "raman_active": true, "kinetic_energy": "O 96%", "motion": "stretches Sb–O"}, {"frequency_cm-1": 790, "symmetry": "A1 (∥ c)", "relative_intensity": 2, "raman_active": true, "kinetic_energy": "O 100%", "motion": "stretches Sb–O"}, {"frequency_cm-1": 810, "symmetry": "B2", "relative_intensity": null, "raman_active": true, "kinetic_energy": "O 99%", "motion": "stretches Sb–O"}]}, "ground_state": {"method": "r²SCAN", "program": "dft", "energy_above_hull_meV_per_atom": 35, "magnetic_order": "none"}, "notes_on_the_results": {"notes": ["The Born charges, as means over directions and each element's atoms, are 3.56 for Ga, 5.43 for Hf, 4.96 for Sb and −2.32 for O. A line's dipole needn't follow from the mean Born charges, since their principal values run from −3.44 to −1.31 for O."]}, "run_times": {"this_property": ["r²SCAN DFPT Γ-point phonons, permittivity and Born charges with their ground state (18 atoms, 75 k-points, further k-points of its own for the field's response): 76 s on 16 vCPUs (Intel Xeon)."]}}